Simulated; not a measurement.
{"formula": "LiAlTe2", "space_group": "I-42d", "property": "large polarons", "method": {"name": "r²SCAN+rVV10, by Fröhlich's model and Feynman's solution of it, from the band masses, the Born charges and the vibrations at Γ, with the response to a field in r²SCAN", "program": "dft", "known_error": "In our tests on six simple semiconductors and halides, the electrons' coupling lay within 20% of the value that follows from measurements in five (listed by Devreese, arXiv:cond-mat/0004497) and was half of it in CuCl (whose measured phonon we took from memory), and holes, edges of d or f bands and compounds of Pb, Bi or Po weren't tested."}, "notes": ["Spin–orbit coupling is left out. Where an edge is made of the levels of Te, other than s levels, it can change that carrier's mass severalfold, and the other values change with the mass.", "Masses are in electron masses, at the polar phonons' energy from each band edge, and α is the Fröhlich coupling. The model leaves out short-range forces, which can trap a carrier whatever its α.", "Here k is in the reciprocal vectors of the cell that is given.", "The remaining notes are on the crystal's structure and ground state.", "The gap in r²SCAN+rVV10 is typically 20 to 30% too narrow, by our tests.", "With spin–orbit coupling a gap in r²SCAN+rVV10 is usually too narrow, so it needn't be nearer the real one than the gap without."], "structure": {"cell": {"a": 6.35, "c": 11.766}, "sites": [["Li", "4a", 0, 0, 0], ["Al", "4b", 0, 0, 0.5], ["Te", "8d", 0.2669, 0.25, 0.125]], "relaxed_in": "r²SCAN+rVV10", "starting_structure": "a measured one from the Crystallography Open Database"}, "values": {"electron_frohlich_coupling": 0.544, "electron_polaron_binding_meV": 22, "electron_polaron_mass_m_e": 0.42, "hole_frohlich_coupling": 0.643, "hole_polaron_binding_meV": 26, "hole_polaron_mass_m_e": 0.69, "mean_longitudinal_polar_phonon_meV": 40}, "ground_state": {"method": "r²SCAN+rVV10", "program": "dft", "energy_above_hull_meV_per_atom": 0, "magnetic_order": "none"}, "notes_on_the_results": {"notes": ["ε∞ is 5.60 and ε₀ is 7.61, and 1/ε∞ − 1/ε₀, as a mean over directions, is 0.0471. The longitudinal polar modes that screen most lie at about 43 meV.", "Electrons, at Γ: the conductivity mass is 0.38, and α uses ⟨√m⟩² = 0.38. Summed over the polar modes, α is 0.54, and with a mean phonon of 40 meV the length √(ħ/2mω) is 15.7 Å. The polaron is bound by 22.0 meV, and its mass is 0.42. Another valley at a point near k = (0.13, 0, 1), 0.11 eV further from the gap, is left out.", "Holes, at Γ: the conductivity mass is 0.61, and α uses ⟨√m⟩² = 0.55. Summed over the polar modes, α is 0.64, and with a mean phonon of 41 meV the length √(ħ/2mω) is 13.1 Å. The polaron is bound by 26.3 meV, and its mass is 0.69.", "Each band within 0.12 eV of an edge is calculated out to 0.4 Å⁻¹ from it, and interpolated smoothly between the calculated directions. The conductivity mass is from the carriers' mean squared speed in those bands, by Boltzmann's weights. Their kT is set to two fifths of the phonons' energy, so that a parabolic band's current would be carried at that energy.", "For the coupling and the range of masses, a band is taken as a parabola in each direction, which understates α and the polaron's mass where it flattens further out. Where it doesn't reach the phonons' energy, the parabola is fitted where it comes nearest to that, and is rough. In the coupling, a split-off band counts by its Boltzmann factor at 300 K, or is left out if it's over 0.04 eV away and flat in some direction. A polaron's mass is the conductivity mass times the factor that Feynman's whole solution gives for the ellipsoid that best fits its band."]}, "run_times": {"this_property": ["r²SCAN+rVV10 finite-difference Γ-point phonons with their ground state (8 atoms, 75 k-points): 1.7 min on 4 vCPUs (Intel Xeon 6975P-C).", "r²SCAN DFPT permittivity and Born charges with their ground state (8 atoms, 75 k-points, further k-points of its own for the field's response): 39 s on 4 vCPUs (Intel Xeon Platinum 8488C).", "r²SCAN+rVV10 single point with band energies, 4 runs (8 atoms, 36 k-points): from 6 s (bands at 3 k-points) to 17 s (bands at 49 k-points) on 4 vCPUs (AMD EPYC), summing to 43 s.", "Together these used 12 vCPU-minutes."]}}